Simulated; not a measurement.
{"formula": "MnS", "space_group": "Fm-3m", "property": "the band gap in the modified Becke–Johnson potential, a semilocal stand-in for a hybrid", "method": {"name": "the mBJ potential, starting from the crystal as relaxed in r²SCAN", "program": "VASP 6.6.1", "run_in": "mBJ", "in_general": "Tran and Blaha's potential (2009) is made for gaps. It is self-consistent on the ground state's structure and magnetic order, without spin–orbit coupling. In our tests against measured gaps, it erred by 0.2 eV without bias for 29 common s–p semiconductors, where r²SCAN was 0.55 too low. mBJ averaged 0.7 too low for wide-gap insulators, 0.4 for empty d shells and 1.3 for copper(I). Open d shells can be far off. VASP gives the potential and its levels, and our own scripts find the band edges.", "caveats": ["The authors of mBJ fitted its two parameters to the measured band gaps of 23 solids, and this crystal may have been among them."]}, "values": {"band_gap_in_mBJ_in_eV": 1.77, "excess_of_the_least_direct_gap_over_the_band_gap_in_mBJ_in_eV": 0.3}, "structure": {"cell": {"a": 5.169}, "sites": [["Mn", "4a", 0, 0, 0], ["S", "4b", 0.5, 0.5, 0.5]], "relaxed_in": "r²SCAN", "starting_structure": "a measured one from the Crystallography Open Database"}, "notes_on_the_results": {"notes": ["Band gap in mBJ, by VASP, on the structure and in the magnetic order that r²SCAN gave: 1.77 eV, indirect. The least direct gap is 2.07 eV. That is in the zone of the magnetic cell, which is twice as large as the crystal's primitive cell and folds its bands.", "The potential's strength c, which follows from the cell's mean of |∇ρ|/ρ, is 1.24. Becke and Johnson's own potential has c = 1.", "Band gap in r²SCAN itself, by our DFT code in the ground state: 1.71 eV, indirect.", "Moments within atomic spheres in mBJ: Mn 4.28 μB (r²SCAN has 4.30)."]}, "run_times": {"this_calculation": ["VASP, mBJ ground state and band-edge search, including its r²SCAN start (4 atoms, 196 k-points, spin-polarised): 1.9 min on 16 vCPUs (AMD EPYC)."]}}